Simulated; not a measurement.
{"property": "migration barrier of a dopant or an impurity", "host": "BeO", "host_structure": "wurtzite", "guest": "Ge", "defect": "interstitial Ge", "charge": 0, "unpaired_electrons": 0, "choice_of_charge": "A rough first look in r²SCAN tried the charges +4, +2 and 0. This one was taken as the lowest of those over part of the gap. It needn't be the stable one at a given Fermi level.", "definition": "The highest point of the lowest path that was found on which the guest can travel without end in at least one direction, counted from the defect's lowest form (a form is a relaxed local minimum), at a fixed charge and spin. As for diffusion in equilibrium, the path needn't pass through that form, though a guest that starts there has to get out of it first. The guest may take a host atom's site while that atom stays beside it (within 3.3 Å for the lowest form, unless the path has a lower one, and about 4.6 Å on the way, or 0.3 Å more in the larger cell). It leaves out the energy to form the defect, and any trapping at others.", "method": "Plane-wave PAW DFT in our DFT code, on the host's r²SCAN lattice, with the supercell fixed and all atoms free. Forms were relaxed from many starts and joined by climbing-image elastic bands, in r²SCAN at 420 eV, in 144 sites with one mean-value k-point. The search then went on from its low forms and hops in 432 sites with the Γ point. In all it took 164 relaxations and 166 bands in r²SCAN. r²SCAN's barrier is from single points on the deciding structures, at 520 eV with one mean-value k-point. HSE06's adds to each of those the change from r²SCAN to HSE06 in the 144-site cell, where both relaxed the forms and the bands. HSE06 had no search of its own. The barrier has no spin polarisation. Single points at 420 eV, with the searches' k-points, then tested the lowest form and the highest saddle against r²SCAN's triplet and, if that lay under 2.5 eV above, against a start with opposite spins. Warnings about magnetism can come from those. There is no zero-point, thermal, spin–orbit or added dispersion term.", "known_errors": "Against measured barriers of interstitials, r²SCAN missed 13 in covalent semiconductors, mostly silicon, by 0.11 eV on average (at worst 0.75 too low); 5 of H, Li and He in TiO₂, SnO₂ and In₂O₃ by 0.42 eV on average (at worst 1.15 too low); and 10 loosely measured ones, most in nitrides, by 0.43 eV on average (at worst 1.15 too low). HSE06 did about as well. None was of a halogen or in HfO₂, ZrO₂ or Al₂O₃, and a measured barrier can include trapping or be along a harder direction. The search can miss a lower form or path. A second one, with other random starts and twice the effort, moved 3 of 97 barriers by over 0.1 eV. VASP, on the same structures, came within 0.02 eV of 18 r²SCAN barriers of closed-shell defects in hosts with a gap, on average, and 0.11 at worst.", "migration_barrier_eV": {"r2SCAN": 0.87, "HSE06": 0.87}, "r2SCAN_barrier_is_for_travel": "within the (0 0 1) plane", "directions": {"about": "These are r²SCAN's as relaxed, and those by extent count from form A. Directions and planes are in the conventional cell, and stand for their equivalents, which together may span more dimensions than one path does. All but the lowest had a lighter search, and so are upper bounds.", "r2SCAN_barriers_by_extent_of_travel_eV": {"within the (0 0 1) plane": 0.87, "in all three dimensions": 1.0}}, "path": {"about": "Structures and energies here are r²SCAN's as relaxed, before the final single points, and energies count from form A. A letter stands for all of a form's copies by symmetry, and a hop may be taken either way. Up to five of the lowest forms are listed, with those on the path. Other atoms than those named may lie well off their sites.", "forms": {"A": {"r2SCAN_energy_eV": 0.0, "is": "Ge 0.5 Å from a site of O, with a displaced O atom 1.8 Å from it. Nearest to the guest are 1 O at 1.75 Å and 2 Be at 1.96 to 1.97 Å."}, "B": {"r2SCAN_energy_eV": 0.15, "is": "Ge 0.5 Å from a site of O, with a displaced O atom 1.7 Å from it. Nearest to the guest are 1 O at 1.74 Å and 2 Be at 1.95 to 1.98 Å."}, "C": {"r2SCAN_energy_eV": 0.2, "is": "Ge 0.7 Å from a site of Be, with a displaced Be atom 1.9 Å from it. Nearest to the guest are 2 O at 1.89 to 1.98 Å, 1 Be at 1.91 Å, 1 O at 2.18 Å and 2 Be at 2.18 to 2.32 Å."}, "D": {"r2SCAN_energy_eV": 0.32, "is": "Ge 0.6 Å from a site of Be, with a displaced Be atom 2.0 Å from it. Nearest to the guest are 2 O at 1.90 to 1.94 Å, 1 Be at 1.97 Å, 2 Be at 2.19 to 2.29 Å and 1 O at 2.19 Å."}, "E": {"r2SCAN_energy_eV": 0.42, "is": "Ge on a site of Be, with a displaced Be atom 2.0 Å from it. Nearest to the guest are 2 O at 1.97 Å, 1 Be at 2.02 Å and 2 O at 2.26 to 2.39 Å."}, "F": {"r2SCAN_energy_eV": 0.57, "is": "Ge between the sites. Nearest to the guest are 2 Be at 1.96 to 2.00 Å, 3 O at 1.98 to 2.08 Å and 1 Be at 2.23 Å."}}, "hops": [{"hop": 1, "between": ["A", "F"], "largest_moves": "O by 1.0 Å, Ge by 0.8 Å and Be by 0.8 Å", "r2SCAN_energies_along_it_eV": [0.0, 0.21, 0.77, 0.68, 0.57]}, {"hop": 2, "between": ["F", "F"], "largest_moves": "O by 0.9 Å", "r2SCAN_energies_along_it_eV": [0.57, 0.74, 0.87, 0.74, 0.57], "is_the_highest": true}, {"hop": 3, "between": ["C", "A"], "largest_moves": "Ge by 1.1 Å and O by 0.9 Å", "r2SCAN_energies_along_it_eV": [0.2, 0.57, 0.33, 0.07, 0.0]}, {"hop": 4, "between": ["C", "C"], "largest_moves": "Be by 1.0 Å", "r2SCAN_energies_along_it_eV": [0.2, 0.31, 0.41, 0.32, 0.2]}], "a_sequence_of_hops_that_repeats": [1, 2, 1, 3, 4, 3], "at_the_highest_saddle": "Nearest to the guest are 3 O at 1.96 to 2.01 Å, 3 Be at 1.97 to 2.14 Å and 1 Be at 2.39 Å."}, "r2SCAN_as_relaxed_by_sites_in_the_supercell_eV": {"144": 1.07, "432": 0.87, "144, for the larger cell's form and saddle": 1.09}, "structures": {"about": "The cells are the host's r²SCAN ones. The atoms are those within 4.5 Å of the guest, in Å from it, as r²SCAN relaxed them. The saddle needn't lie beside the lowest form.", "space_group": "P6_3mc (186)", "conventional_cell_ang": [[2.69, 0.0, 0.0], [-1.345, 2.33, 0.0], [0.0, 0.0, 4.37]], "supercell_ang": [[0.0, 13.979, 0.0], [-12.106, 6.99, 0.0], [0.0, 0.0, 17.479]], "lowest_form": ["Ge 0.00 0.00 0.00", "O 0.97 -0.57 1.34", "Be -1.43 0.82 1.06", "Be 0.46 -0.27 -1.90", "O -1.15 0.66 -1.96", "Be 2.00 0.60 1.19", "Be 0.47 -2.04 1.18", "O -1.16 2.31 0.38", "O -2.59 -0.17 0.38", "O 1.64 2.05 0.40", "O -0.96 -2.45 0.40", "O 1.80 0.63 -1.99", "O 0.35 -1.88 -1.99", "Be -1.09 2.19 -1.30", "Be -2.44 -0.16 -1.30", "O -1.09 0.62 2.63", "Be 0.40 -0.24 2.93", "Be 1.68 2.11 -1.30", "Be -1.00 -2.52 -1.30", "Be 0.28 2.91 0.94", "Be -2.39 -1.71 0.94", "O 3.15 -0.18 0.37", "O 1.72 -2.65 0.37", "Be 3.05 -0.18 -1.29", "Be 1.68 -2.56 -1.29", "O 0.31 2.90 -1.81", "O -2.36 -1.73 -1.80", "O 1.88 0.74 2.79", "O 0.29 -2.01 2.79", "Be 3.01 -1.75 0.94", "Be -1.10 0.63 -3.54", "O 0.32 2.92 2.59", "O -2.37 -1.75 2.59", "O 3.01 -1.75 -1.81", "Be -1.03 2.16 3.15", "Be -2.39 -0.20 3.15", "O 0.33 -0.20 -3.97", "Be -2.46 3.02 0.93", "Be -3.85 0.61 0.93", "Be 1.75 0.63 -3.58", "Be 0.33 -1.84 -3.58", "O -2.42 2.95 -1.82", "O -3.77 0.60 -1.82", "Be 1.71 2.22 3.20", "Be -1.08 -2.60 3.20", "Be 3.02 2.92 0.93", "Be -1.03 -4.09 0.93", "O 3.01 -1.75 2.61", "O -3.77 2.17 0.39", "Be 3.09 -0.18 3.21", "Be 1.70 -2.60 3.21", "O 0.32 4.46 0.39"], "highest_saddle": ["Ge 0.00 0.00 0.00", "O -0.92 -0.53 -1.64", "Be -1.13 -0.65 1.48", "O -0.69 1.82 0.49", "O 1.24 -1.51 0.49", "Be 1.19 -1.40 -1.09", "Be -0.62 1.73 -1.09", "Be 1.88 1.08 -1.00", "O 2.09 1.21 0.68", "Be 0.74 2.14 1.18", "Be 2.22 -0.43 1.18", "Be -2.16 -1.25 -1.05", "O -2.27 -1.31 0.68", "O 0.76 2.16 -1.68", "O 2.25 -0.43 -1.68", "O -0.75 -0.43 2.94", "Be -2.06 2.11 1.15", "Be 0.80 -2.85 1.15", "Be -0.69 -0.40 -3.20", "O -2.05 2.06 -1.62", "O 0.75 -2.81 -1.62", "O 0.68 1.96 2.80", "O 2.04 -0.39 2.80", "O -3.34 1.18 0.62", "O -0.64 -3.48 0.62", "Be -0.67 1.19 3.35", "Be 0.70 -1.18 3.35", "Be -3.48 -0.38 1.17", "Be -2.07 -2.82 1.17", "Be -3.35 1.18 -1.04", "Be -0.65 -3.49 -1.04", "O -3.43 -0.38 -1.57", "O -2.04 -2.78 -1.57", "O 0.77 3.66 0.62", "O 3.56 -1.16 0.62", "Be 0.76 3.64 -1.05", "Be 3.53 -1.17 -1.05", "Be 0.71 2.00 -3.28", "Be 2.09 -0.38 -3.28", "O -2.02 1.97 2.80", "O 0.70 -2.73 2.80", "O -0.65 1.18 -3.75", "O 0.70 -1.16 -3.75", "Be 2.04 1.18 3.33", "Be 3.42 1.98 1.16", "O 3.38 1.95 -1.56", "Be -2.09 -1.21 3.46", "O -2.08 3.67 0.62", "O 2.14 -3.64 0.62", "Be -2.05 3.61 -1.03", "Be 2.10 -3.58 -1.03", "Be -2.01 1.97 -3.25", "Be 0.70 -2.73 -3.25", "O -3.38 -0.38 2.83", "O -2.02 -2.74 2.83", "O -2.03 -1.17 -3.79", "O 2.05 1.18 -3.78"]}, "warnings_in_any_run_including_those_set_aside": {"cutoff_below_recommended": "The cutoff of 420 eV is below the recommended 500 eV.", "neb_end_point": "The first end point is at least 0.147 eV higher than another geometry on the same side of the energy maximum, so the barrier from this end point is underestimated.", "lost_moment": "An atom or the cell lost its initial magnetic moment."}, "run_times": ["a first look at one charge, with several r²SCAN relaxations side by side, in our DFT code (145 atoms): 194 s on 16 vCPUs (AMD EPYC).", "a stretch of the search, which is many r²SCAN relaxations and elastic bands, in our DFT code, 5 runs (145 to 433 atoms): 1,645 to 6,345 s each on 16 vCPUs (AMD EPYC).", "r²SCAN single point, in our DFT code, 2 runs (145 atoms): 20 to 25 s each on 16 vCPUs (AMD EPYC).", "r²SCAN single point, at the higher cutoff and on the finer mesh, in our DFT code, 8 runs (433 atoms): 81 to 121 s each on 16 vCPUs (AMD EPYC, Intel Xeon).", "relaxations in r²SCAN and then in HSE06, in our DFT code, 3 runs (145 atoms): 73 to 102 s each on 16 vCPUs (AMD EPYC).", "elastic bands in r²SCAN and then in HSE06, with their ends' relaxations, in our DFT code, 5 runs (145 atoms): 372 to 935 s each on 16 vCPUs (AMD EPYC).", "HSE06 single point, in our DFT code (145 atoms): 53 s on 16 vCPUs (AMD EPYC).", "r²SCAN single points that test a closed shell against spin-polarised states, in our DFT code (433 atoms): 277 s on 16 vCPUs (AMD EPYC).", "r²SCAN and HSE06 single points that test a closed shell against spin-polarised states, in our DFT code, 2 runs (145 atoms): 189 to 204 s each on 16 vCPUs (AMD EPYC)."]}